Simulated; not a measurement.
{"formula": "NaBa3SbO6", "space_group": "R-3c", "property": "effective masses", "method": {"name": "r²SCAN without spin–orbit coupling or phonons, as the bare bands' conductivity masses, averaged over each edge's carriers at 300 K", "program": "The DFT code and BoltzTraP2 26.3.1", "known_error": "We have no test on bands as narrow as its holes', whose masses depend strongly on the functional, and whose real carriers often hop as small polarons, while in our tests the electrons' masses of 12 semiconductors were 8% off HSE06's."}, "notes": ["A carrier's mass is the harmonic mean over directions.", "The distance to the next band is the least at one k-point, among the states within 0.1 eV of the edge.", "Coordinates of k are in the reciprocal axes of the conventional cell.", "The remaining notes are on the crystal's structure and ground state.", "The gap in r²SCAN is typically 20 to 30% too narrow, by our tests."], "structure": {"cell": {"a": 10.283, "c": 11.958}, "sites": [["Na", "6a", 0, 0, 0.25], ["Ba", "18e", 0.3502, 0, 0.25], ["Sb", "6b", 0, 0, 0], ["O", "36f", 0.0176, 0.1677, 0.4012]], "relaxed_in": "r²SCAN", "starting_structure": "a calculated one from the Materials Project"}, "values": {"electron_mass_mₑ": 0.46, "electron_masses_by_direction_mₑ": {"in the ab plane": 0.51, "along c": 0.37}, "electron_density_of_states_mass_mₑ": 0.45, "effective_density_of_conduction_states_at_300_K_per_cm3": 7.5e+18, "conduction_bottom_at": "Γ", "distance_to_the_next_conduction_band_eV": 0.7, "hole_mass_mₑ": 3.3, "hole_masses_by_direction_mₑ": {"in the ab plane": 4.0, "along c": 2.5}, "hole_density_of_states_mass_mₑ": 6.1, "effective_density_of_valence_states_at_300_K_per_cm3": 3.8e+20, "valence_top_at": "zone-boundary point k = (0.5, 0.5, 0)", "distance_to_the_next_valence_band_eV": 0.0}, "ground_state": {"method": "r²SCAN", "program": "dft", "energy_above_hull_meV_per_atom": 0, "magnetic_order": "none"}, "run_times": {"this_property": ["r²SCAN single point with band energies, 5 runs (22 atoms, 32 k-points): from 8 s (bands at 26 k-points) to 41 s (bands at 320 k-points) on 16 vCPUs (AMD EPYC), summing to 1.9 min.", "r²SCAN single point with band energies (22 atoms, 32 k-points, bands at 3 k-points): 14 s on 4 vCPUs (AMD EPYC).", "BoltzTraP2, band interpolation and Boltzmann transport (22 atoms, 9 bands, 246 irreducible k-points): 14 s on 4 vCPUs (AMD EPYC).", "Together these used 33 vCPU-minutes."]}}